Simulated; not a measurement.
{"formula": "La2WMoC3", "space_group": "Cm", "property": "relaxed structure and formation energy", "method": {"name": "r²SCAN", "program": "dft", "known_error": "On alloys and other crystals with few anions or none in our tests, it missed measured formation enthalpies by 0.05 eV per atom and volumes by 1.5% on average. Its competing phases and elements may have used any of our builds. Put on one zero, their energies agreed within 0.13 meV per atom in nine of ten, but about one magnetic run in fifty ended in another state."}, "notes": ["A learned potential took the relaxation's first steps, and DFT finished it. No distortion of lower symmetry was looked for, except any that an order of spins or orbitals brings, so the crystal may be unstable against one.", "The values with spin–orbit coupling rest on a further run, with no atom moved. All the others leave it out.", "The hull is built from a list of measured and predicted phases of these elements, in the same method. Most of those were relaxed by a learned potential and then loosely by DFT, which in a few left the potential's cell as it was.", "In our tests the cohesive energies of 22 transition metals missed by 0.4 eV per atom on average, and a compound carries its elements' errors in proportion.", "The states at the Fermi level are averaged over about 0.1 eV.", "A label such as La1 counts that element's sites, in the structure's order.", "Our list of phases has no other structure of this formula, so none was compared."], "values": {"formation_energy_eV_per_atom": -0.254, "energy_above_hull_meV_per_atom": 21, "cohesive_energy_eV_per_atom": 6.58, "band_gap_eV": 0.0, "states_at_fermi_level_per_eV_per_atom": 0.32, "unenhanced_sommerfeld_coefficient_mJ_per_K2_per_mol_of_atoms": 0.74, "density_g_per_cm3": 8.52, "volume_Å3_per_atom": 16.53, "magnetic_order": "none", "formation_energy_with_spin_orbit_eV_per_atom": -0.249, "band_gap_with_spin_orbit_eV": 0.0, "states_at_fermi_level_with_spin_orbit_per_eV_per_atom": 0.31, "dimensions_of_bonding": 3, "is_polar": true, "nearest_neighbours_Å": {"W–C": 2.04, "Mo–C": 2.06, "La–C": 2.58}, "neighbours": {"La1": "5 C (1 at 2.59, 2 at 2.74 and 2 at 2.75 Å), 4 W (2 at 3.34 and 2 at 3.73 Å), 3 Mo (1 at 3.34 and 2 at 3.50 Å) and 5 La (1 at 3.38, 2 at 3.46 and 2 at 3.75 Å)", "La2": "5 C (1 at 2.58, 2 at 2.72 and 2 at 2.78 Å), 2 Mo at 3.31 Å, 3 W (1 at 3.35 and 2 at 3.51 Å) and 5 La (1 at 3.38, 2 at 3.46 and 2 at 3.75 Å) [2 more Mo at 3.75 Å]", "W": "4 C (1 at 2.04, 2 at 2.09 and 1 at 2.13 Å), 2 Mo at 2.87 Å, 7 La at 3.34 to 3.73 Å and 2 W at 3.46 Å", "Mo": "4 C (1 at 2.06, 2 at 2.11 and 1 at 2.16 Å), 2 W at 2.87 Å, 5 La (2 at 3.31, 1 at 3.34 and 2 at 3.50 Å) and 2 Mo at 3.46 Å", "C1": "2 Mo at 2.11 Å, 1 W at 2.13 Å and 3 La (1 at 2.58 and 2 at 2.75 Å)", "C2": "1 W at 2.04 Å, 1 Mo at 2.06 Å (W–C–Mo 180°) and 4 La (2 at 2.72 and 2 at 2.74 Å)", "C3": "2 W at 2.09 Å, 1 Mo at 2.16 Å and 3 La (1 at 2.59 and 2 at 2.78 Å)"}, "lowest_mixture_of_other_formulas": [{"formula": "La2Mo2C3", "space_group": "P2_1/c", "share_of_atoms": 0.5, "formation_energy_eV_per_atom": -0.287, "structure_is_by_analogy": true}, {"formula": "La2W2C3", "space_group": "P2_1/c", "share_of_atoms": 0.5, "formation_energy_eV_per_atom": -0.262, "structure_is_by_analogy": true}], "energy_above_that_mixture_meV_per_atom": 21}, "structure": {"cell": {"a": 12.508, "b": 3.462, "c": 6.012, "beta": 117.24}, "sites": [["La", "2a", 0, 0, 0], ["La", "2a", 0.2068, 0, 0.6083], ["W", "2a", 0.4409, 0, 0.4818], ["Mo", "2a", 0.7638, 0, 0.1194], ["C", "2a", 0.3506, 0, 0.0827], ["C", "2a", 0.6021, 0, 0.799], ["C", "2a", 0.8579, 0, 0.5232]], "relaxed_in": "r²SCAN", "before_relaxation": {"source": "a calculated one from the Open Quantum Materials Database", "space_group": "Cm", "cell": {"a": 12.493, "b": 3.455, "c": 6.001, "beta": 116.86}, "sites": [["La", "2a", 0, 0, 0], ["La", "2a", 0.2086, 0, 0.6101], ["W", "2a", 0.4424, 0, 0.4816], ["Mo", "2a", 0.7639, 0, 0.1204], ["C", "2a", 0.3522, 0, 0.081], ["C", "2a", 0.603, 0, 0.7997], ["C", "2a", 0.8585, 0, 0.5265]]}}, "notes_on_the_results": {"notes": ["Through its 5 C, La1 shares edges with 5 La, 2 W and 1 Mo, and corners with 2 La (La–C–La 179°), 2 W and 5 Mo. Through its 5 C, La2 shares edges with 5 La, 1 W and 2 Mo, and corners with 2 La (La–C–La 179°), 5 W and 2 Mo. Through its 4 C, W shares edges with 3 La and 2 Mo, and corners with 7 La, 2 W (W–C–W 112°) and 1 Mo. Through its 4 C, Mo shares edges with 3 La and 2 W, and corners with 7 La, 1 W and 2 Mo (Mo–C–Mo 110°).", "The formation energy is relative to double hcp La, bcc W, bcc Mo and graphite.", "No lower state came from starting with parallel or opposed spins."]}, "run_times": {"relaxation_and_ground_state": ["The learned potential PET-MAD, first guess at the structure, which DFT may not use (7 atoms): 16 s on 4 vCPUs (AMD EPYC).", "r²SCAN single point, 6 runs (7 atoms): from 14 s (288 k-points, light settings) to 25 s (288 k-points, spin-polarised, light settings) on 4 vCPUs (AMD EPYC), summing to 2.0 min.", "r²SCAN single point, 5 runs: from 13 s (7 atoms, 784 k-points) to 23 s (14 atoms, 144 k-points, spin-polarised, light settings) on 16 vCPUs (AMD EPYC), summing to 92 s.", "r²SCAN relaxation, 2 runs (7 atoms): 13 s (324 k-points, 7 steps) and 20 s (784 k-points, 6 steps) on 16 vCPUs (AMD EPYC).", "r²SCAN single point with band energies (7 atoms, 384 k-points, bands at 541 k-points): 16 s on 16 vCPUs (AMD EPYC).", "r²SCAN single point with density of states (7 atoms, 225 k-points, 1,800-point k-mesh for the density of states): 9 s on 16 vCPUs (AMD EPYC).", "r²SCAN+SOC single point with density of states (7 atoms, 225 k-points, 1,800-point k-mesh for the density of states): 33 s on 16 vCPUs (AMD EPYC).", "Together these used 58 vCPU-minutes."]}}